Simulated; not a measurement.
{"formula": "La3In2Ga3O12", "space_group": "Ia-3d", "property": "lattice thermal conductivity", "of": {"temperature_K": 300}, "method": {"name": "the phonons' Boltzmann equation with three-phonon, four-phonon and isotope scattering, and wave-like tunnelling between branches, on forces from r²SCAN", "program": "The DFT code, phono3py 4.13 and FourPhonon 1.3, with our own scripts for the force constants", "known_error": "In our test of r²SCAN near 300 K on 44 crystals that are bonded in three dimensions, it lay typically 13% above single crystals' measured values and 50% above polycrystals', and one in ten was off by a factor of 2."}, "notes": ["The crystal is taken as perfectly ordered, and any mixing of its elements on one kind of site, as in a solid solution, would usually lower the conductivity, and greatly if their masses differ widely.", "The conductivity is a mean over directions, for the perfect lattice as it is at 0 K, whether or not that survives to this temperature.", "The force constants were fitted to the forces in 18 randomly displaced supercells, with Born charges found by perturbation theory with r²SCAN.", "The strongest bonds set the cubic forces' share, which says little of a loosely held atom.", "The carriers' medians are weighted by the heat that each mode carries, and that of the free path needn't be the product of the other two. These medians follow whichever modes still carry the heat, so more scattering can raise them.", "Branches are counted from the lowest at each wavevector.", "The phonons' mesh has 125 wavevectors, and a listed mode's share of the heat is that of all its equivalent wavevectors together. The modes nearest Γ also stand for the longer waves that the mesh misses, so their shares, and those of the lowest frequencies, depend on the mesh.", "Tunnelling between branches is in the conductivity, and is left out of the shares of the heat and of the medians.", "Wavevectors q are in the reciprocal axes of the conventional cell.", "The remaining notes are on the crystal's structure and ground state.", "The gap in r²SCAN is typically 20 to 30% too narrow, by our tests."], "values": {"conductivity_W_per_m_K": 7.1, "isotopically_pure_conductivity_W_per_m_K": 7.7, "conductivity_in_100_nm_grains_W_per_m_K": 3.7, "frequency_below_which_heat_is_carried_in_100_nm_grains_cm-1": {"50%": 62, "90%": 164}, "percent_of_heat_by_the_lowest_three_branches_in_100_nm_grains": 52, "lattice_thermal_diffusivity_mm2_per_s": 2.9, "isochoric_heat_capacity_MJ_per_m3_K": 2.42, "heat_carriers": {"median_free_path_nm": 120, "median_speed_km_per_s": 3.0, "median_lifetime_ps": 29, "percent_of_heat_capacity_that_carries_half_the_heat": 0.33}, "frequency_below_which_heat_is_carried_cm-1": {"50%": 44, "90%": 119}, "percent_of_heat_by_frequency_cm-1": {"0 to 40": 40, "40 to 60": 29, "60 to 80": 15, "80 to 100": 4, "100 to 120": 2, "120 to 140": 3, "140 to 160": 2, "over 160": 5}, "percent_of_heat_by_branch": {"1": 33, "2": 26, "3": 15, "4": 2, "5": 7, "6": 1, "7 to 240": 17}, "modes_that_carry_the_most_heat": [{"branch": 1, "at": "q = (1/5, 1/5, 0)", "equivalent_wavevectors": 12, "frequency_cm-1": 22, "speed_km_per_s": 3.0, "lifetime_ps": 170, "percent_of_heat": 16.5}, {"branch": 2, "at": "q = (1/5, 1/5, 0)", "equivalent_wavevectors": 12, "frequency_cm-1": 24, "speed_km_per_s": 3.3, "lifetime_ps": 90, "percent_of_heat": 10.5}, {"branch": 3, "at": "q = (1/5, 1/5, 0)", "equivalent_wavevectors": 12, "frequency_cm-1": 44, "speed_km_per_s": 5.9, "lifetime_ps": 27, "percent_of_heat": 10.1}, {"branch": 1, "at": "q = (2/5, 1/5, 1/5)", "equivalent_wavevectors": 24, "frequency_cm-1": 39, "speed_km_per_s": 3.0, "lifetime_ps": 46, "percent_of_heat": 6.5}, {"branch": 5, "at": "q = (2/5, 1/5, 1/5)", "equivalent_wavevectors": 24, "frequency_cm-1": 74, "speed_km_per_s": 5.2, "lifetime_ps": 14, "percent_of_heat": 6.0}, {"branch": 2, "at": "q = (2/5, 1/5, 1/5)", "equivalent_wavevectors": 24, "frequency_cm-1": 40, "speed_km_per_s": 3.1, "lifetime_ps": 38, "percent_of_heat": 5.7}, {"branch": 1, "at": "q = (3/5, 1/5, 0)", "equivalent_wavevectors": 24, "frequency_cm-1": 48, "speed_km_per_s": 2.6, "lifetime_ps": 33, "percent_of_heat": 3.2}, {"branch": 2, "at": "q = (3/5, 1/5, 0)", "equivalent_wavevectors": 24, "frequency_cm-1": 50, "speed_km_per_s": 2.8, "lifetime_ps": 28, "percent_of_heat": 3.1}], "heat_capacity_weighted_anharmonic_linewidth_percent_of_frequency": 1.5, "cubic_forces_at_classical_thermal_displacements_percent_of_harmonic": 16, "four_phonon_percent_of_heat_carrying_phonons_scattering": 3, "tunnelling_percent_of_conductivity": 14}, "structure": {"cell": {"a": 12.964}, "sites": [["La", "24c", 0.125, 0, 0.25], ["In", "16a", 0, 0, 0], ["Ga", "24d", 0.375, 0, 0.25], ["O", "96h", 0.0319, 0.0552, 0.6552]], "relaxed_in": "r²SCAN", "starting_structure": "a calculated one from the Materials Project"}, "ground_state": {"method": "r²SCAN", "program": "dft", "energy_above_hull_meV_per_atom": 0, "magnetic_order": "none"}, "notes_on_the_results": {"notes": ["The conductivity would be 3% higher without four-phonon scattering, and unchanged in the relaxation-time approximation.", "Our own correction for the longest sound waves, which phono3py's mesh samples poorly, gives 18% of the conductivity.", "The grains' walls are taken to scatter every phonon. The conductivity in grains includes 0.99 W/(m K) of tunnelling, which was calculated again with the walls' scattering added to the modes' widths.", "Tunnelling isn't calculated again for the mean values without four-phonon scattering and with one isotope of each element, but is held at 1.0 W/(m K).", "By the fitted force constants, the lowest optical mode at Γ is 75 cm⁻¹, with 62% of its kinetic energy on La and 28% on In; and the lowest mode of the waves that double the cell, at N, is 53 cm⁻¹, moving the atoms mostly across the wavevector, with 44% of its kinetic energy on La, 24% on In, 18% on Ga and 15% on O. A mode can be low because its atoms are heavy, so these shares needn't show which atom is held most loosely.", "A separate calculation of its harmonic spectrum, by frozen waves, found no imaginary mode at its own wavevectors."]}, "run_times": {"this_property": ["Drawing of randomly displaced supercells: 7 s on 4 vCPUs (AMD EPYC).", "r²SCAN single point, 22 runs: from 29 s (240 atoms, 2 k-points) to 4.4 min (400 atoms, 2 k-points) on 16 vCPUs, summing to 35 min.", "r²SCAN DFPT permittivity and Born charges with their ground state (80 atoms, 2×2×2 k-mesh, further k-points of its own for the field's response): 95 s on 16 vCPUs (Intel Xeon).", "phono3py and FourPhonon, phonon Boltzmann transport with three-phonon scattering and randomly sampled four-phonon processes, after a fit of force constants to given forces (80 atoms, 125 three-phonon q-points): 11 min on 32 vCPUs (Intel Xeon).", "Together these used 16 vCPU-hours."]}}